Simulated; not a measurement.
{"formula": "LiTlTiF6", "space_group": "P312", "property": "effective masses", "method": {"name": "r²SCAN without spin–orbit coupling or phonons, as the bare bands' conductivity masses, averaged over each edge's carriers at 300 K", "program": "The DFT code and BoltzTraP2 26.3.1"}, "notes": ["A carrier's mass is the harmonic mean over directions.", "The distance to the next band is the least at one k-point, among the states within 0.1 eV of the edge.", "A density-of-states mass gives the effective density of states at 300 K, and can lie under the conductivity mass where a band isn't parabolic.", "Values are capped at 50 mₑ. A heavier mass is only rough, and the interpolation's noise can make it far too light.", "The remaining notes are on the crystal's structure and ground state.", "The gap of a halide in r²SCAN is typically 25 to 35% too narrow, by our tests."], "caution": "Some of these results are doubtful; see the notes after them.", "structure": {"cell": {"a": 5.214, "c": 6.027}, "sites": [["Li", "1a", 0, 0, 0], ["Tl", "1d", "1/3", "2/3", 0.5], ["Ti", "1e", "2/3", "1/3", 0], ["F", "6l", 0.3539, 0.0601, 0.8218]], "relaxed_in": "r²SCAN", "starting_structure": "a calculated one from the Alexandria database"}, "values": {"electron_mass_mₑ": 47, "electron_masses_by_direction_mₑ": {"in the ab plane": "over 50", "along c": 24}, "electron_density_of_states_mass_mₑ": 34, "effective_density_of_conduction_states_at_300_K_per_cm3": 5e+21, "conduction_bottom_at": "M", "distance_to_the_next_conduction_band_eV": 0.0, "hole_mass_mₑ": 1.5, "hole_masses_by_direction_mₑ": {"in the ab plane": 2.5, "along c": 0.84}, "hole_density_of_states_mass_mₑ": 1.7, "effective_density_of_valence_states_at_300_K_per_cm3": 5.3e+19, "valence_top_at": "A", "distance_to_the_next_valence_band_eV": 1.74}, "ground_state": {"method": "r²SCAN", "program": "dft", "energy_above_hull_meV_per_atom": 16, "magnetic_order": "none"}, "notes_on_the_results": {"notes": ["Electrons, whose edge lies at M: 95 mₑ in the ab plane and 23.6 along c, with a harmonic mean of 47.4. Their density-of-states mass, with all bands and valleys, is 34.0 mₑ. At the edge's own wavevector, the next band lies 0.10 eV higher. Among the states within 0.1 eV of the edge, that vertical distance falls to zero."], "on_the_method": {"known_error": "We have no test on bands as narrow as its electrons', whose masses depend strongly on the functional, and whose real carriers often hop as small polarons, while in our tests the holes' masses of nine semiconductors were 13% off HSE06's."}}, "run_times": {"this_property": ["r²SCAN single point with band energies, 2 runs (9 atoms, 81 k-points): 7 s (bands at 55 k-points) and 7 s (bands at 50 k-points) on 4 vCPUs (Intel Xeon).", "r²SCAN single point with band energies, 3 runs (9 atoms, 81 k-points): from 6 s to 12 s (both of those: bands at 320 k-points) on 16 vCPUs (AMD EPYC), summing to 25 s.", "BoltzTraP2, band interpolation and Boltzmann transport (9 atoms, 4 bands, 261 irreducible k-points): 6 s on 4 vCPUs (Intel Xeon).", "Together these used 8.0 vCPU-minutes."]}}